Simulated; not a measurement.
{"material": "amorphous SiO₂/largely crystalline HfO₂ with an oxide layer of 75% Mg and 25% La", "family": "dipole layers between amorphous silica and largely crystalline hafnia", "design": {"dopant": "La", "codopant": "Mg", "share": 75}, "added_cations_1e14_per_cm2": {"La": 1.81, "Mg": 5.44}, "method": "Learned potentials made this structure. NEP89 quenched the two films, and PET-MAD relaxed them, and then, with every mass set to 25 u, melted the middle of the stack at 5000 K, held it at 3200 K for 4.5 ps, cooled it to 1400 K in 9 ps and then to 100 K, and relaxed it. r²SCAN at 500 eV (PAW, Γ point, dipole correction) then relaxed it for up to 12 steps, towards 0.12 eV/Å. Atoms tagged 0 stayed where the potentials put them, and those tagged 2 moved as one body. The undoped stacks' and crystalline oxides' values were calculated beforehand in the DFT code, with the same PAW files. A threshold shift is the vacuum step of a blank, which is the same stack with a layer of HfO₂, less this stack's.", "check_against_measurements": "This method missed its check: for six elements, differences between mean shifts were 0.32 V off, where 0.25 was allowed and predicting no change gives 0.44. That supports a large change's direction, and not its size. The other quantities are unchecked.", "limits": "There is no silicon channel, gate metal or fixed charge, and the layer was put at the interface by hand. The potentials have no explicit long-range electrostatics. PET-MAD's energies favour large dipoles more than r²SCAN's do, so it probably exaggerates differences between layers. The slab's free faces can set its gap. The melt's height is fixed by an assumed volume for each oxide, which the added thickness mostly repeats.", "note": "This is one small glass. Its step scatters from glass to glass by 0.6 to 1.2 V, depending on the layer, so only the mean of many is a prediction. A state's shares are as the DFT code divides it among the atoms, and another division would give other shares.", "zero_of_the_shifts": "The blank only adds HfO₂ to HfO₂, which should shift nothing, yet its vacuum step lies 0.26 ± 0.05 V from that of the stack with no layer, for an unknown cause. So the zero of these shifts is unsure by about that much, and those from the blank were mostly more negative than the measured ones.", "threshold_shift_of_all_cells_V": {"mean": -0.414, "standard_error": 0.083, "cells": 127, "mean_from_the_stack_with_no_layer": -0.152}, "r2SCAN": {"vacuum_step_hafnia_less_silica_eV": -0.64, "slab_gap_eV": 3.874, "highest_filled_state_shares": {"O": 0.95, "Si": 0.0, "Hf": 0.05, "Mg": 0.0, "La": 0.0}, "lowest_empty_state_shares": {"O": 0.43, "Si": 0.01, "Hf": 0.54, "Mg": 0.01, "La": 0.01}, "threshold_shift_V": -0.953, "largest_force_left_eV_per_angstrom": 0.118, "dopants": {"La": {"effective_coordination_number": 4.59, "oxygen_bond_angstrom": 2.388, "share_of_its_oxygens_on_Si": 0.5, "share_of_its_oxygens_on_Hf": 0.5}, "Mg": {"effective_coordination_number": 3.86, "oxygen_bond_angstrom": 1.999, "share_of_its_oxygens_on_Si": 0.65, "share_of_its_oxygens_on_Hf": 0.47}}, "Si_O_Si_bridges": 38, "oxygens_on_one_Si": 19, "O_O_bonds": 0}, "structure_from_the_learned_potentials": {"cell_angstrom": [10.5, 10.5, 29.0], "elements": "O O O Si O O Si O O Si Si Si O O Si Si O Si O Si O Si Si Si O O Si O Si O O O Si Si O O Si O O Si O O Si O O O O O O O O O O Si O Si Si O O Si O O O O O O O O Si O O O O O O O Hf Hf Hf Hf Hf Hf O Hf O Hf O O O O Hf O Hf O O O Hf O O Hf O O O O O O Hf Hf O O O O Hf Hf O O O O O O O O O O Hf O O O O O Hf Hf Hf Hf O Hf O Hf O O O O O Hf O Mg Mg O Mg La Mg O O O La Mg Mg O O O O", "tags": "10010000100000111011110111110010001010000100001011110011000110000111010121122221211111121222112222112211111121212121211121222121221122221212122111111111111111111", "positions_angstrom": [[7.162, 8.691, 15.917], [1.394, 6.51, 7.722], [8.62, 4.161, 5.464], [0.878, 5.916, 10.836], [8.257, 10.079, 9.004], [5.277, 7.773, 5.936], [3.845, 8.242, 6.504], [9.301, 0.424, 6.903], [5.082, 5.755, 9.864], [4.896, 7.31, 9.215], [1.675, 0.043, 9.09], [8.517, 4.153, 8.592], [9.757, 8.275, 7.636], [2.667, 0.768, 8.053], [6.239, 8.442, 11.406], [7.38, 0.453, 10.112], [8.365, 8.861, 18.205], [6.628, 7.547, 6.79], [2.878, 3.38, 12.451], [1.737, 10.051, 12.106], [2.803, 0.372, 13.023], [0.554, 6.02, 14.016], [4.367, 3.67, 6.507], [3.325, 7.361, 11.784], [6.47, 8.858, 12.876], [6.223, 4.52, 11.922], [6.569, 5.472, 10.697], [2.564, 6.29, 10.816], [2.022, 5.938, 6.339], [6.277, 7.185, 8.357], [6.281, 9.751, 10.427], [3.202, 4.806, 6.373], [3.911, 0.792, 7.042], [8.727, 9.536, 7.554], [4.069, 2.531, 10.194], [3.847, 7.892, 8.108], [8.378, 9.436, 16.678], [3.892, 2.138, 6.084], [4.679, 3.568, 8.096], [0.535, 7.675, 8.442], [0.061, 2.708, 6.633], [8.062, 0.791, 11.54], [7.195, 4.681, 6.135], [7.486, 8.92, 6.722], [1.434, 8.998, 8.686], [0.747, 5.16, 5.622], [5.253, 1.455, 13.11], [3.81, 9.864, 6.262], [0.142, 7.032, 9.887], [6.58, 1.884, 9.759], [6.961, 7.049, 11.016], [0.232, 10.21, 12.469], [7.202, 4.192, 7.673], [10.064, 4.243, 6.284], [4.085, 6.695, 12.974], [1.765, 3.197, 13.636], [5.148, 2.332, 9.025], [7.341, 6.294, 6.074], [0.371, 0.977, 8.889], [5.512, 8.439, 15.982], [2.206, 0.191, 10.615], [2.702, 7.331, 5.75], [9.688, 4.899, 7.735], [8.979, 2.593, 8.709], [5.714, 4.137, 5.657], [1.006, 4.439, 10.294], [0.361, 2.571, 13.336], [7.917, 4.871, 9.928], [9.943, 1.676, 7.757], [0.408, 6.112, 12.381], [5.21, 1.019, 8.038], [4.582, 8.06, 10.721], [10.002, 0.877, 23.536], [1.141, 9.618, 17.98], [2.579, 10.213, 15.972], [1.252, 3.27, 21.52], [3.005, 4.687, 22.001], [1.252, 2.025, 23.108], [8.258, 7.269, 23.111], [7.107, 2.159, 15.858], [6.504, 4.688, 22.0], [8.196, 3.787, 19.117], [3.122, 4.19, 19.73], [2.643, 5.579, 18.213], [1.588, 7.189, 17.433], [1.362, 8.268, 19.41], [5.47, 6.824, 15.756], [8.264, 8.519, 21.528], [9.97, 4.44, 19.96], [1.254, 5.798, 21.72], [10.005, 9.934, 22.014], [1.256, 8.519, 21.527], [0.817, 3.038, 19.384], [1.322, 7.33, 14.608], [10.008, 8.566, 23.49], [3.004, 8.568, 23.484], [8.254, 2.022, 23.106], [3.002, 3.32, 23.476], [8.06, 0.514, 17.035], [8.354, 7.354, 19.549], [10.003, 3.318, 23.481], [4.753, 0.549, 21.717], [9.862, 9.984, 19.997], [6.903, 2.07, 19.309], [6.333, 7.154, 19.588], [6.408, 4.477, 19.867], [5.055, 2.972, 19.553], [3.991, 0.681, 14.69], [4.756, 5.802, 21.712], [4.871, 9.414, 14.879], [6.501, 3.319, 23.472], [3.605, 4.662, 16.797], [3.002, 9.936, 22.01], [4.959, 8.44, 19.437], [3.009, 6.125, 23.529], [3.197, 7.168, 19.433], [8.256, 0.546, 21.721], [9.546, 2.093, 19.105], [8.287, 5.792, 18.3], [3.053, 9.76, 19.784], [3.003, 0.879, 23.532], [2.67, 2.487, 14.866], [1.251, 0.547, 21.723], [4.751, 3.275, 21.517], [6.503, 9.936, 22.009], [6.508, 9.89, 19.908], [6.505, 6.125, 23.528], [6.488, 3.9, 14.824], [8.259, 3.27, 21.519], [8.256, 5.798, 21.717], [8.249, 0.404, 19.242], [2.87, 0.272, 17.966], [4.752, 2.025, 23.102], [4.757, 7.272, 23.107], [10.004, 6.124, 23.533], [10.005, 4.685, 22.005], [1.098, 4.348, 17.882], [1.255, 7.27, 23.112], [4.844, 8.889, 17.441], [6.506, 8.567, 23.481], [10.31, 7.156, 19.705], [4.755, 8.524, 21.525], [6.501, 0.879, 23.53], [1.18, 8.65, 16.105], [2.286, 8.524, 12.052], [9.609, 1.228, 12.805], [6.823, 0.208, 13.073], [9.649, 5.795, 14.754], [2.143, 3.249, 16.574], [4.351, 5.105, 14.56], [2.927, 4.148, 10.605], [9.752, 9.114, 15.922], [1.721, 1.861, 17.954], [7.903, 3.512, 17.104], [7.816, 5.707, 16.014], [3.736, 1.645, 11.842], [6.618, 2.99, 13.016], [4.278, 1.506, 18.597], [1.617, 4.738, 14.328], [7.879, 1.568, 14.093], [5.272, 1.529, 15.976]]}, "structure_after_r2SCAN": {"cell_angstrom": [10.5, 10.5, 29.0], "elements": "O O O Si O O Si O O Si Si Si O O Si Si O Si O Si O Si Si Si O O Si O Si O O O Si Si O O Si O O Si O O Si O O O O O O O O O O Si O Si Si O O Si O O O O O O O O Si O O O O O O O Hf Hf Hf Hf Hf Hf O Hf O Hf O O O O Hf O Hf O O O Hf O O Hf O O O O O O Hf Hf O O O O Hf Hf O O O O O O O O O O Hf O O O O O Hf Hf Hf Hf O Hf O Hf O O O O O Hf O Mg Mg O Mg La Mg O O O La Mg Mg O O O O", "tags": "10010000100000111011110111110010001010000100001011110011000110000111010121122221211111121222112222112211111121212121211121222121221122221212122111111111111111111", "positions_angstrom": [[7.264, 8.894, 15.807], [1.394, 6.51, 7.722], [8.62, 4.161, 5.464], [0.975, 5.98, 10.804], [8.257, 10.079, 9.004], [5.277, 7.773, 5.936], [3.845, 8.242, 6.504], [9.301, 0.424, 6.903], [5.073, 5.754, 9.866], [4.896, 7.31, 9.215], [1.675, 0.043, 9.09], [8.517, 4.153, 8.592], [9.757, 8.275, 7.636], [2.667, 0.768, 8.053], [6.306, 8.495, 11.374], [7.417, 0.503, 10.111], [8.423, 9.081, 18.117], [6.628, 7.547, 6.79], [3.023, 3.595, 12.458], [1.82, 10.175, 12.135], [2.89, 0.556, 12.992], [0.65, 6.154, 13.989], [4.367, 3.67, 6.507], [3.382, 7.478, 11.767], [6.596, 8.885, 12.839], [6.249, 4.569, 11.909], [6.588, 5.506, 10.677], [2.618, 6.479, 10.731], [2.022, 5.938, 6.339], [6.277, 7.185, 8.357], [6.304, 9.825, 10.434], [3.202, 4.806, 6.373], [3.911, 0.792, 7.042], [8.727, 9.536, 7.554], [4.087, 2.572, 10.19], [3.847, 7.892, 8.108], [8.461, 9.641, 16.594], [3.892, 2.138, 6.084], [4.679, 3.568, 8.096], [0.535, 7.675, 8.442], [0.061, 2.708, 6.633], [8.137, 0.854, 11.514], [7.195, 4.681, 6.135], [7.486, 8.92, 6.722], [1.434, 8.998, 8.686], [0.747, 5.16, 5.622], [5.375, 1.571, 13.084], [3.81, 9.864, 6.262], [0.133, 7.04, 9.88], [6.596, 1.918, 9.74], [6.981, 7.083, 10.956], [0.327, 10.294, 12.572], [7.202, 4.192, 7.673], [10.064, 4.243, 6.284], [4.16, 6.745, 12.903], [1.868, 3.354, 13.599], [5.148, 2.332, 9.025], [7.341, 6.294, 6.074], [0.371, 0.977, 8.889], [5.627, 8.59, 15.856], [2.196, 0.213, 10.6], [2.702, 7.331, 5.75], [9.688, 4.899, 7.735], [8.979, 2.593, 8.709], [5.714, 4.137, 5.657], [1.17, 4.513, 10.263], [0.491, 2.697, 13.238], [7.931, 4.888, 9.92], [9.943, 1.676, 7.757], [0.549, 6.184, 12.354], [5.21, 1.019, 8.038], [4.645, 8.114, 10.692], [10.029, 1.153, 23.428], [1.135, 9.874, 17.855], [2.692, 10.402, 15.918], [1.28, 3.547, 21.412], [3.032, 4.964, 21.894], [1.28, 2.301, 23.0], [8.286, 7.546, 23.003], [7.211, 2.344, 15.82], [6.532, 4.965, 21.893], [8.223, 4.033, 19.032], [3.143, 4.468, 19.639], [2.693, 5.855, 18.122], [1.623, 7.454, 17.351], [1.364, 8.542, 19.311], [5.607, 6.985, 15.579], [8.291, 8.795, 21.421], [9.998, 4.712, 19.856], [1.281, 6.074, 21.613], [10.032, 10.21, 21.906], [1.283, 8.796, 21.42], [0.839, 3.334, 19.294], [1.38, 7.479, 14.572], [10.036, 8.842, 23.383], [3.031, 8.844, 23.376], [8.281, 2.299, 22.998], [3.029, 3.596, 23.368], [8.154, 0.724, 16.942], [8.384, 7.591, 19.481], [10.03, 3.595, 23.374], [4.78, 0.826, 21.609], [9.909, 10.239, 19.887], [6.913, 2.327, 19.147], [6.359, 7.401, 19.564], [6.435, 4.732, 19.766], [5.057, 3.259, 19.439], [4.098, 0.858, 14.671], [4.783, 6.078, 21.605], [4.999, 9.602, 14.769], [6.529, 3.595, 23.364], [3.677, 4.9, 16.739], [3.029, 10.212, 21.902], [5.001, 8.682, 19.33], [3.036, 6.401, 23.422], [3.226, 7.438, 19.353], [8.283, 0.822, 21.614], [9.58, 2.349, 19.037], [8.302, 6.035, 18.228], [3.051, 10.032, 19.679], [3.031, 1.156, 23.424], [2.772, 2.658, 14.835], [1.279, 0.824, 21.615], [4.778, 3.552, 21.41], [6.531, 10.213, 21.902], [6.545, 10.151, 19.798], [6.533, 6.402, 23.421], [6.616, 4.046, 14.74], [8.287, 3.546, 21.412], [8.284, 6.075, 21.61], [8.288, 0.659, 19.145], [2.828, 0.561, 17.894], [4.78, 2.302, 22.994], [4.784, 7.548, 23.0], [10.032, 6.4, 23.426], [10.033, 4.962, 21.898], [1.137, 4.649, 17.796], [1.283, 7.547, 23.004], [4.964, 8.978, 17.313], [6.534, 8.844, 23.374], [10.34, 7.404, 19.636], [4.782, 8.8, 21.418], [6.529, 1.155, 23.422], [1.248, 8.878, 16.007], [2.41, 8.662, 12.136], [9.697, 1.329, 12.809], [6.904, 0.248, 13.104], [9.722, 5.915, 14.662], [2.138, 3.54, 16.468], [4.482, 5.166, 14.48], [3.098, 4.296, 10.567], [9.824, 9.337, 15.813], [1.695, 2.143, 17.839], [8.014, 3.726, 17.016], [7.906, 5.889, 15.932], [3.849, 1.832, 11.887], [6.761, 3.061, 12.974], [4.246, 1.771, 18.55], [1.68, 4.86, 14.359], [7.988, 1.685, 14.061], [5.364, 1.736, 15.935]]}, "run_times": ["melt and quench of 2 cells with the learned potential PET-MAD, 64 runs (161 atoms): 1,964 to 5,217 s each on 4 vCPUs (AMD EPYC, Intel Xeon).", "r²SCAN relaxation, 127 runs (161 atoms): 102 to 968 s each on 16 vCPUs (AMD EPYC, Intel Xeon).", "HSE06 single point, 4 runs (161 atoms): 380 to 702 s each on 16 vCPUs (AMD EPYC, Intel Xeon)."]}